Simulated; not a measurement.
{"formula": "Ta6NiRu5", "space_group": "Immm", "property": "plasma frequency and Fermi velocity", "method": {"name": "r²SCAN", "program": "The DFT code and BoltzTraP2 26.3.1", "known_error": "In our tests on 28 metals, its plasma frequencies missed the measured ones by 13% in the median and were mostly too high, most of all in the magnets Fe and FeSn, at 1.7 and 2.6 times the measured."}, "notes": ["BoltzTraP2 interpolated the bands from 9024 irreducible k-points. The sums over the Fermi surface are at 300 K, without spin–orbit coupling. The plasma frequency is Drude's, unscreened. All electrons are taken to have one mean free path λ, which isn't calculated. Correlations that make electrons heavier are left out."], "structure": {"cell": {"a": 4.241, "b": 6.873, "c": 12.761}, "sites": [["Ta", "4g", 0, 0.2504, 0], ["Ta", "8l", 0, 0.2494, 0.3351], ["Ni", "2b", 0, 0.5, 0.5], ["Ru", "2c", 0.5, 0.5, 0], ["Ru", "4i", 0, 0, 0.1589], ["Ru", "4j", 0.5, 0, 0.3284]], "relaxed_in": "r²SCAN", "starting_structure": "a calculated one from the Alexandria database"}, "values": {"plasma_frequency_eV": 4.23, "rms_fermi_velocity_1e5_m_per_s": 3.58, "resistivity_times_mean_free_path_1e-16_ohm_m2": 11.1, "lowest_plasma_frequency_eV": 4.04, "highest_plasma_frequency_eV": 4.46, "resistivity_times_mean_free_path_along_best_axis_1e-16_ohm_m2": 9.48, "resistivity_times_mean_free_path_along_worst_axis_1e-16_ohm_m2": 12.7}, "ground_state": {"method": "r²SCAN", "program": "dft", "energy_above_hull_meV_per_atom": 97, "magnetic_order": "none"}, "notes_on_the_results": {"notes": ["The plasma frequency is 4.46 eV along b, 4.17 along c and 4.04 along a, with a root mean square of 4.23. On their own k-mesh, these sums have 0.83 states per eV and atom at the Fermi level.", "The resistivity times λ is 9.48 × 10⁻¹⁶ Ω m² along b, 11.6 along c and 12.7 along a, with a harmonic mean of 11.1."]}, "run_times": {"this_property": ["r²SCAN single point with band energies, 24 runs (12 atoms, 243 k-points): from 14 s (bands at 320 k-points) to 64 s (bands at 903 k-points) on 16 vCPUs, summing to 12 min.", "BoltzTraP2, band interpolation and Boltzmann transport, 4 runs (12 atoms): from 4 s (9 bands, 77 irreducible k-points) to 11 s (10 bands, 1,272 irreducible k-points) on 4 vCPUs (Intel Xeon), summing to 25 s.", "BoltzTraP2, band interpolation and Boltzmann transport, 2 runs (12 atoms, 10 bands): 47 s (3,449 irreducible k-points) and 4.6 min (9,024 irreducible k-points) on 32 vCPUs (Intel Xeon).", "Together these used 6.0 vCPU-hours."]}}